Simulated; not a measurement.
{"formula": "V3Cr2Fe", "space_group": "P4/mmm", "property": "magnetic moments under pressure", "method": {"name": "r²SCAN, from cells of slightly less and more volume with the shape and atoms relaxed, at 0 K", "program": "dft", "known_error": "In our tests of r²SCAN on three strongly magnetic metals, the net moment's fall with pressure was within 12% of the measured one in two of them, but three times too small in YFe₂, and in 29 crystals whose d ln m/d ln V was 1 or more, another meta-GGA found no magnetic order in half, and typically differed by a factor of two in the rest."}, "notes": ["r²SCAN can give V, Cr or Mn moments that are too large, or that the real metal lacks, and may then make it far too soft. In one test, on ten metals in which a third or more of the atoms were of those elements and had at least 1 μB, three bulk moduli were 24 to 43% below the measured ones, and the rest within 18%.", "The remaining notes are on the crystal's structure and ground state.", "r²SCAN can give a metal moments that are too large, or that the real one lacks, and can choose the wrong order."], "values": {"log_moment_slope_with_log_volume": 3.12, "hydrostatic_bulk_modulus_GPa": 134}, "structure": {"cell": {"a": 2.948, "c": 8.744}, "sites": [["V", "1a", 0, 0, 0], ["V", "2g", 0, 0, 0.3338], ["Cr", "2h", 0.5, 0.5, 0.1693], ["Fe", "1d", 0.5, 0.5, 0.5]], "relaxed_in": "r²SCAN", "starting_structure": "a calculated one from the Alexandria database"}, "ground_state": {"method": "r²SCAN", "program": "dft", "energy_above_hull_meV_per_atom": 0, "magnetic_order": "ferrimagnetic"}, "notes_on_the_results": {"notes": ["With 2% less and more volume (steps of 0.02 in ln V), and the shape and atoms relaxed, in the same magnetic order, the pressure changes by +2.80 and −2.54 GPa, which is a bulk modulus of 134 GPa. Each 1% of volume changes a by 0.34% and c by 0.32%.", "The integral of the spin density's size, which is 1.73 μB per atom, changes by −6.39% when squeezed and by +6.07% when stretched, so d ln m/d ln V is 3.12. The net moment changes by −0.010 and +0.010 μB per formula unit."]}, "run_times": {"this_property": ["r²SCAN relaxation in a fixed cell, 5 runs (6 atoms, 1,152 k-points, spin-polarised): from 12 s (2 steps) to 28 s (3 steps) on 16 vCPUs (Intel Xeon), summing to 97 s."]}}